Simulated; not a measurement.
{"formula": "YOF", "space_group": "P4/nmm", "property": "surface energy and band edges", "of": {"face": "(1 0 1)", "termination": "F, with O at 0.31 Å beneath it as cut"}, "method": {"name": "r²SCAN on a slab, with HSE06 for the band edges that are marked so", "program": "dft", "known_error": "In our tests on ten faces, ionisation energies were on average 0.4 eV off in HSE06 and 0.8 in r²SCAN, and up to 1.1 and 1.7 too low (MgO), and seven faces' affinities 0.3 and 0.4 eV off on average, and up to 0.9 and 1.2; the surface energy is untested."}, "notes": ["The band edges are the crystal's own, and leave out the face's states in the gap.", "The cut breaks 15.4 Y–F (2.95 Å) and 7.7 Y–O (2.22 Å) bonds per nm², for the two new faces together.", "The slab is bare and stoichiometric. A learned potential (PET-OMat) chose its cut and starting positions, from which r²SCAN relaxed it, with its middle held. A reconstruction may have been missed.", "The remaining notes are on the crystal's structure and ground state.", "A crystal with this formula and space group has been made, but this one began from another, predicted structure, and needn't have the same arrangement of atoms.", "The gap in r²SCAN is typically 20 to 30% too narrow, by our tests."], "caution": "Some of these results are doubtful; see the notes after them.", "structure": {"origin_choice": 2, "cell": {"a": 3.866, "c": 5.495}, "sites": [["Y", "2c", 0.25, 0.25, 0.1971], ["O", "2a", 0.75, 0.25, 0], ["F", "2c", 0.25, 0.25, 0.5988]], "relaxed_in": "r²SCAN", "starting_structure": "a guess, made by putting other elements into a known structure and scaling its cell", "slab": {"atoms": 42, "thickness_A": 22.1, "surface_cell": {"a": 3.87, "b": 6.72, "gamma": 90.0}}}, "values": {"surface_energy_J_per_m2": null, "ionisation_energy_eV": 4.88, "electron_affinity_eV": -0.58, "ionisation_energy_hse06_eV": 5.55, "electron_affinity_hse06_eV": -0.89, "gap_at_face_eV": 3.59, "empty_surface_states_below_conduction_bottom_eV": 1.86, "tensile_surface_stress_averaged_over_directions_N_per_m": 2.0, "outer_atoms_move_out_from_slab_middle_A": {"F": -0.43}}, "ground_state": {"method": "r²SCAN", "program": "dft", "energy_above_hull_meV_per_atom": 114, "magnetic_order": "none"}, "notes_on_the_results": {"notes": ["Relaxed in a learned potential, the crystal would itself distort in this face's cell. That may have lowered the surface energy by up to 0.60 J/m², so it isn't given as a value. The slab's free planes may have distorted too, so its other values are less sure.", "The surface energy isn't converged with thickness: a thinner slab gives 0.78 J/m².", "The lowest of the face's empty states lies only 1.28 eV under the vacuum level, and so may reach well outside the face.", "The remaining notes are on the crystal's structure and ground state.", "The crystal lies 114 meV per atom above another structure of this formula, a measured one (COD 2106385) in space group R-3m."]}, "run_times": {"this_property": ["The learned potential PET-OMat, first guess at the structure, which DFT may not use (6 atoms): 8 s on 4 vCPUs (AMD EPYC).", "The learned potential PET-OMat, screening and relaxations of candidate slabs, 4 runs (at most 128 atoms): from 97 s (1 face) to 5.0 min (12 faces) on 16 vCPUs (AMD EPYC), summing to 11 min.", "r²SCAN relaxation in a fixed cell, 7 runs (cell with vacuum): from 6 s (24 atoms, 25 k-points, 2 steps) to 79 s (72 atoms, 10 k-points, 16 steps) on 16 vCPUs (AMD EPYC), summing to 2.9 min.", "r²SCAN relaxation in a fixed cell (18 atoms, 25 k-points, cell with vacuum, 5 steps): 16 s on 4 vCPUs (AMD EPYC).", "r²SCAN single point, 11 runs: from 5 s (6 atoms, 180 k-points) to 32 s (30 atoms, 18 k-points, cell with vacuum) on 4 vCPUs (AMD EPYC), summing to 2.3 min.", "r²SCAN single point, 4 runs (cell with vacuum): from 13 s (42 atoms, 18 k-points) to 34 s (72 atoms, 12 k-points) on 16 vCPUs (AMD EPYC), summing to 80 s.", "r²SCAN single point with band energies, 4 runs (cell with vacuum): from 9 s (24 atoms, 36 k-points, bands at 23 k-points) to 76 s (72 atoms, 12 k-points, bands at 21 k-points) on 16 vCPUs (AMD EPYC), summing to 2.1 min.", "r²SCAN single point with band energies, 2 runs (6 atoms, bands at 1 k-point): 5 s (108 k-points) and 6 s (64 k-points) on 4 vCPUs (AMD EPYC).", "HSE06 single point with band energies (6 atoms, 64 k-points, bands at 1 k-point): 5 s on 16 vCPUs (AMD EPYC).", "HSE06 single point, 3 runs (cell with vacuum): from 13 s (18 atoms, 16 k-points) to 31 s (30 atoms, 8 k-points) on 16 vCPUs (AMD EPYC), summing to 63 s.", "Together these used 5.0 vCPU-hours.", "These runs were for 4 cuts of its faces together."]}}